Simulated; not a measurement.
{"formula": "AgTiMoO6", "space_group": "P1", "property": "band gap and magnetic moments under pressure", "method": {"name": "r²SCAN, from cells of slightly less and more volume with the shape and atoms relaxed, at 0 K", "program": "dft", "known_error": "In our tests of r²SCAN on nine mostly stiff crystals without moments, the gap's dE/d ln V was on average 1.0 eV from the measured one and its dE/dP 7 meV per GPa, though a soft crystal's error per GPa can be many times that, and those tests say nothing of a magnet's slopes."}, "notes": ["The remaining notes are on the crystal's structure and ground state.", "r²SCAN can choose the wrong magnetic order, or give one to a crystal that really has none."], "caution": "Some of these results are doubtful; see the notes after them.", "structure": {"cell": {"a": 4.776, "b": 5.063, "c": 5.097, "alpha": 117.47, "beta": 93.74, "gamma": 93.27}, "sites": [["Ag", "1a", 0, 0, 0], ["Ti", "1a", 0.5609, 0.6694, 0.3376], ["Mo", "1a", 0.4619, 0.331, 0.6593], ["O", "1a", 0.2795, 0.5983, 0.6009], ["O", "1a", 0.283, 0.9848, 0.3486], ["O", "1a", 0.2957, 0.3365, 0.9819], ["O", "1a", 0.7276, 0.6511, 0.0103], ["O", "1a", 0.7292, 0.0171, 0.6588], ["O", "1a", 0.7302, 0.3943, 0.4165]], "relaxed_in": "r²SCAN", "starting_structure": "a calculated one from the Alexandria database"}, "values": {"gap_slope_with_pressure_meV_per_GPa": -23.9, "gap_slope_with_log_volume_eV": 1.97, "least_direct_gap_slope_with_log_volume_eV": 0.21, "log_moment_slope_with_log_volume": 0.14, "hydrostatic_bulk_modulus_GPa": 82.2}, "ground_state": {"method": "r²SCAN", "program": "dft", "energy_above_hull_meV_per_atom": 82, "band_gap_eV": 0.53, "magnetic_order": "antiferromagnetic"}, "notes_on_the_results": {"notes": ["With 2% less and more volume (steps of 0.02 in ln V), and the shape and atoms relaxed, in the same magnetic order, the pressure changes by +1.79 and −1.50 GPa, which is a bulk modulus of 82.2 GPa. Each 1% of volume changes a by 0.74%, b by 0.13% and c by 0.11%, and the angles too.", "The r²SCAN gap changes by −43 meV when squeezed and by +35 meV when stretched, so dE/d ln V is 1.97 eV and dE/dP is −23.9 meV per GPa.", "The least direct gap changes by −5 meV when squeezed and by +3 meV when stretched, so its dE/d ln V is 0.21 eV and its dE/dP is −2.5 meV per GPa.", "The integral of the spin density's size, which is 0.09 μB per atom, changes by −0.33% when squeezed and by +0.23% when stretched, so d ln m/d ln V is 0.14.", "A slope of under 1 eV in the volume is within the method's error, so even its sign is unsure.", "The remaining notes are on the crystal's structure and ground state.", "Without a U, the gap in r²SCAN of a compound with moments on an open d shell can be several times too narrow."]}, "run_times": {"this_property": ["r²SCAN relaxation in a fixed cell, 9 runs (18 atoms, 180 k-points, spin-polarised): from 27 s (2 steps) to 1.7 min (7 steps) on 16 vCPUs, summing to 11 min.", "r²SCAN single point with band energies, 3 runs (18 atoms, 180 k-points, bands at 98 k-points, spin-polarised): 36 to 59 s each on 16 vCPUs, summing to 2.2 min.", "Together these used 3.5 vCPU-hours."]}}